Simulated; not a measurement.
{"formula": "Au4Sn2Bi3", "space_group": "C2/m", "property": "electric field gradients and quadrupole couplings", "method": {"name": "r²SCAN+rVV10", "program": "dft", "known_error": "These runs use's own PAW data, which differ from the ground state's."}, "notes": ["Spin–orbit coupling is left out, which can move the gradients at and beside Au, Sn and Bi. In our tests it moved some heavy elements' by next to nothing, and Bi's in Bi₂Se₃ by over half."], "caution": "Some of these results are doubtful; see the notes after them.", "values": {"sites": {"Au1": {"Vzz_1e21_V_per_m2": 9.61, "asymmetry": 0.52, "isotope": "197Au", "quadrupole_coupling_size_MHz": 127, "highest_NQR_line_MHz": 66.3}, "Au2": {"Vzz_1e21_V_per_m2": -8.35, "asymmetry": 0.83, "isotope": "197Au", "quadrupole_coupling_size_MHz": 110, "highest_NQR_line_MHz": 61.2}, "Sn": {"Vzz_1e21_V_per_m2": -6.87, "asymmetry": 0.69}, "Bi1": {"Vzz_1e21_V_per_m2": 20.5, "asymmetry": 0.04, "Vzz_axis": "at 80° to its shortest bond (to Au)", "isotope": "209Bi", "quadrupole_coupling_size_MHz": 209, "highest_NQR_line_MHz": 34.9}, "Bi2": {"Vzz_1e21_V_per_m2": -10.8, "asymmetry": 0.06, "Vzz_axis": "towards a neighbouring Au", "isotope": "209Bi", "quadrupole_coupling_size_MHz": 110, "highest_NQR_line_MHz": 18.4}}}, "structure": {"cell": {"a": 13.09, "b": 4.217, "c": 8.85, "beta": 114.68}, "sites": [["Au", "4i", 0.0225, 0, 0.6734], ["Au", "4i", 0.3256, 0, 0.873], ["Sn", "4i", 0.3283, 0, 0.1885], ["Bi", "2a", 0, 0, 0], ["Bi", "4i", 0.3605, 0, 0.5744]], "relaxed_in": "r²SCAN+rVV10", "starting_structure": "a calculated one from the Alexandria database"}, "ground_state": {"method": "r²SCAN+rVV10", "program": "dft", "energy_above_hull_meV_per_atom": 46, "magnetic_order": "none"}, "notes_on_the_results": {"notes": ["The gradients are for atoms at rest. Vzz is the tensor's principal value of largest size. A coupling is the size of eQVzz/h, for the isotope's tabulated quadrupole moment Q (Stone, IAEA, INDC(NDS)-0833, 2021, and for Bi arXiv:2503.19488). A site's number counts its element's sites in the structure's order.", "By Löwdin's projections in the DFT code, Bi1's p orbital along the axis of Vzz holds 1.00 electrons, and the two across it 1.06 each on average; Bi2's p orbital along the axis of Vzz holds 1.12 electrons, and the two across it 1.05 each on average. These counts move charge from anions to cations, so they compare only between sites with like neighbours, and to about 0.03 electron. In our tests an imbalance of under 0.2 electron followed the gradient poorly.", "The gradient at Au1 and Au2 is less sure than the known error says. Those of linear gold(I) were 11 to 38% too small, and those of square-planar gold(III) up to 1.9 mm/s off, most of all where the measured one is near zero.", "At Au1, Au2 and Sn, a coarser mesh of k-points may change the gradient by up to a quarter, or by 0.04 × 10²¹ V/m² where it is small.", "Where the asymmetry is near 1, Vzz's sign and axis say little."]}, "run_times": {"this_property": ["r²SCAN+rVV10 single point with electric field gradients (9 atoms, 1,920 k-points): 84 s on 16 vCPUs (Intel Xeon).", "r²SCAN+rVV10 single point with electric field gradients on a coarser k-mesh as a check (9 atoms, 864 k-points): 74 s on 4 vCPUs (Intel Xeon).", "r²SCAN+rVV10 single point (9 atoms, 432 k-points): 23 s on 16 vCPUs (AMD EPYC).", "Together these used 33 vCPU-minutes."]}}